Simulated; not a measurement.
{"material": "amorphous SiO₂/largely crystalline HfO₂ with an oxide layer of 75% Y and 25% Ta", "family": "dipole layers between amorphous silica and largely crystalline hafnia", "design": {"dopant": "Y", "codopant": "Ta", "share": 25}, "added_cations_1e14_per_cm2": {"Ta": 1.81, "Y": 5.44}, "method": "Learned potentials made this structure. NEP89 quenched the two films, and PET-MAD relaxed them, and then, with every mass set to 25 u, melted the middle of the stack at 5000 K, held it at 3200 K for 4.5 ps, cooled it to 1400 K in 9 ps and then to 100 K, and relaxed it. r²SCAN at 500 eV (PAW, Γ point, dipole correction) then relaxed it for up to 12 steps, towards 0.12 eV/Å. Atoms tagged 0 stayed where the potentials put them, and those tagged 2 moved as one body. The undoped stacks' and crystalline oxides' values were calculated beforehand in the DFT code, with the same PAW files. A threshold shift is the vacuum step of a blank, which is the same stack with a layer of HfO₂, less this stack's.", "check_against_measurements": "This method missed its check: for six elements, differences between mean shifts were 0.32 V off, where 0.25 was allowed and predicting no change gives 0.44. That supports a large change's direction, and not its size. The other quantities are unchecked. Measured with Y alone, in other stacks: −0.14 V for 0.1 nm of its oxide, and −0.22 V for 0.7 nm (Zheng et al., IEEE Transactions on Electron Devices, 2022).", "limits": "There is no silicon channel, gate metal or fixed charge, and the layer was put at the interface by hand. The potentials have no explicit long-range electrostatics. PET-MAD's energies favour large dipoles more than r²SCAN's do, so it probably exaggerates differences between layers. The slab's free faces can set its gap. The melt's height is fixed by an assumed volume for each oxide, which the added thickness mostly repeats.", "note": "This is one small glass. Its step scatters from glass to glass by 0.6 to 1.2 V, depending on the layer, so only the mean of many is a prediction. A state's shares are as the DFT code divides it among the atoms, and another division would give other shares.", "zero_of_the_shifts": "The blank only adds HfO₂ to HfO₂, which should shift nothing, yet its vacuum step lies 0.26 ± 0.05 V from that of the stack with no layer, for an unknown cause. So the zero of these shifts is unsure by about that much, and those from the blank were mostly more negative than the measured ones. This layer's mean shift is negative from the blank and positive from the stack with no layer, so the calculation doesn't show which way it moves a threshold.", "threshold_shift_of_all_cells_V": {"mean": -0.205, "standard_error": 0.072, "cells": 128, "mean_from_the_stack_with_no_layer": 0.06}, "r2SCAN": {"vacuum_step_hafnia_less_silica_eV": -0.356, "slab_gap_eV": 3.78, "highest_filled_state_shares": {"Si": 0.0, "O": 0.95, "Hf": 0.04, "Ta": 0.0, "Y": 0.0}, "lowest_empty_state_shares": {"Si": 0.01, "O": 0.36, "Hf": 0.04, "Ta": 0.56, "Y": 0.03}, "threshold_shift_V": -1.476, "largest_force_left_eV_per_angstrom": 0.107, "dopants": {"Ta": {"effective_coordination_number": 4.76, "oxygen_bond_angstrom": 1.944, "share_of_its_oxygens_on_Si": 0.1, "share_of_its_oxygens_on_Hf": 0.5}, "Y": {"effective_coordination_number": 5.62, "oxygen_bond_angstrom": 2.276, "share_of_its_oxygens_on_Si": 0.38, "share_of_its_oxygens_on_Hf": 0.53}}, "Si_O_Si_bridges": 44, "oxygens_on_one_Si": 8, "O_O_bonds": 0}, "structure_from_the_learned_potentials": {"cell_angstrom": [10.5, 10.5, 29.0], "elements": "Si O O O O Si O Si O O O O O O O O Si O O O O Si Si O Si Si Si Si O O O O O O O O O Si O O O Si Si O O O Si O Si Si Si Si O O Si O O O O O O O Si Si O O Si Si O Si O O Hf O O O Hf O O Hf O Hf Hf Hf O O O Hf Hf Hf O O O O O O O O O O O Hf O Hf Hf O O O Hf Hf O Hf O Hf O O O O O Hf Hf O O O O O Hf O O O O Hf Hf O Hf O O O O O O O Hf Hf O Ta Y O O O Y O O O Ta Y O O O O O O Y Y Y O", "tags": "1111100110011010000000000111011101111111110010011001101101101011000000012121111111212112121212121221222211211111112122222122211122122111222212221111111111111111111111", "positions_angstrom": [[1.458, 9.332, 11.184], [6.7, 1.928, 12.714], [8.367, 10.34, 12.841], [2.166, 7.926, 10.813], [4.135, 10.449, 10.393], [8.188, 0.898, 6.705], [1.486, 5.811, 5.056], [4.081, 10.339, 12.042], [1.254, 6.129, 12.473], [5.612, 6.841, 7.052], [10.018, 4.666, 8.315], [8.11, 3.419, 9.603], [2.972, 6.869, 14.49], [2.063, 1.444, 7.676], [8.733, 9.138, 10.306], [3.98, 1.221, 5.727], [5.26, 0.381, 6.298], [0.76, 6.857, 7.371], [5.217, 0.581, 7.898], [10.128, 4.132, 5.809], [8.543, 2.496, 7.032], [6.962, 6.324, 7.851], [1.515, 7.2, 5.965], [6.756, 0.891, 5.893], [4.861, 9.972, 9.007], [2.182, 6.323, 11.086], [9.474, 2.558, 10.103], [8.262, 1.465, 12.563], [9.312, 0.175, 5.731], [3.461, 2.377, 16.848], [8.147, 5.409, 11.328], [3.652, 5.696, 11.492], [3.102, 7.544, 6.179], [0.085, 9.102, 12.062], [5.857, 4.142, 11.066], [2.428, 10.025, 12.32], [6.261, 9.399, 9.599], [1.468, 6.402, 14.184], [1.363, 10.339, 9.941], [10.309, 1.727, 8.974], [6.544, 5.568, 9.191], [5.296, 2.306, 13.388], [1.259, 4.335, 5.769], [4.125, 8.691, 8.314], [1.576, 5.686, 9.711], [7.865, 5.227, 6.986], [2.407, 1.551, 6.046], [8.191, 7.797, 12.517], [7.68, 6.265, 12.69], [0.943, 5.465, 8.192], [9.067, 4.085, 7.064], [7.74, 9.166, 9.02], [4.202, 1.345, 12.677], [0.387, 9.993, 7.595], [8.914, 9.125, 11.917], [5.329, 2.19, 15.004], [1.448, 0.438, 5.35], [8.721, 1.44, 11.002], [6.01, 6.205, 12.74], [7.754, 7.709, 8.284], [10.46, 3.487, 10.922], [8.077, 10.421, 8.05], [7.208, 4.573, 10.262], [5.004, 5.032, 12.125], [0.643, 8.482, 5.412], [5.111, 9.277, 5.974], [0.287, 9.986, 5.972], [4.492, 8.036, 6.857], [2.027, 2.975, 5.312], [0.948, 0.635, 8.596], [1.867, 4.512, 7.272], [5.809, 6.061, 16.067], [8.456, 9.634, 22.406], [0.829, 4.997, 14.695], [4.575, 9.627, 23.892], [3.433, 2.604, 20.015], [10.252, 0.828, 19.887], [6.101, 4.062, 17.809], [5.976, 9.668, 15.977], [2.171, 6.144, 18.763], [8.774, 8.033, 18.196], [4.914, 7.882, 19.729], [0.621, 0.873, 23.503], [2.13, 9.494, 18.447], [7.341, 0.885, 22.122], [8.716, 6.156, 20.307], [8.812, 9.645, 20.334], [5.873, 0.88, 23.516], [6.986, 6.071, 17.684], [3.213, 6.118, 22.412], [6.15, 1.146, 17.887], [1.766, 9.62, 23.93], [5.963, 5.97, 19.581], [4.576, 6.122, 23.893], [3.499, 6.069, 20.313], [1.768, 6.118, 23.93], [8.546, 2.373, 16.25], [7.021, 6.134, 23.944], [1.771, 2.619, 23.929], [3.456, 9.605, 20.294], [4.626, 4.378, 21.928], [0.624, 7.871, 23.507], [4.622, 0.875, 21.931], [0.623, 4.371, 23.506], [2.05, 2.802, 18.317], [1.48, 0.896, 18.724], [4.578, 2.63, 23.885], [6.014, 2.6, 19.955], [7.517, 2.592, 18.509], [9.89, 7.863, 19.892], [0.856, 4.637, 18.038], [4.83, 0.774, 19.754], [6.122, 7.829, 18.049], [9.962, 4.493, 19.822], [9.868, 0.885, 21.919], [9.001, 0.874, 18.264], [9.873, 7.879, 21.923], [4.626, 7.87, 21.934], [9.826, 9.634, 23.877], [5.872, 4.38, 23.518], [8.459, 6.134, 22.411], [5.995, 9.661, 19.84], [7.344, 7.882, 22.126], [7.021, 2.632, 23.938], [7.018, 9.632, 23.935], [0.745, 6.153, 20.148], [4.847, 4.289, 19.752], [3.463, 4.626, 18.156], [2.095, 0.87, 22.115], [9.827, 6.129, 23.884], [8.657, 2.647, 20.225], [8.457, 2.635, 22.407], [3.212, 9.621, 22.413], [0.754, 9.408, 19.908], [4.662, 0.663, 16.317], [0.851, 9.741, 16.702], [9.87, 4.382, 21.922], [2.099, 7.869, 22.122], [7.343, 4.387, 22.127], [2.095, 4.37, 22.116], [0.625, 2.817, 19.903], [9.829, 2.63, 23.879], [5.874, 7.878, 23.52], [3.211, 2.622, 22.408], [8.607, 4.395, 18.204], [9.922, 8.031, 16.6], [9.867, 4.276, 16.322], [9.114, 2.549, 13.356], [0.507, 7.64, 14.815], [0.783, 7.569, 17.958], [7.257, 9.671, 17.896], [8.467, 5.497, 13.826], [3.357, 7.773, 18.35], [4.896, 9.219, 12.814], [9.868, 1.01, 16.297], [1.486, 9.7, 14.495], [0.601, 2.369, 16.79], [4.741, 3.906, 13.302], [0.073, 0.755, 14.618], [8.903, 9.578, 16.138], [3.86, 0.048, 18.061], [3.46, 9.902, 15.268], [4.656, 4.133, 16.165], [4.899, 8.193, 14.775], [10.036, 4.352, 12.784], [8.966, 6.388, 16.384]]}, "structure_after_r2SCAN": {"cell_angstrom": [10.5, 10.5, 29.0], "elements": "Si O O O O Si O Si O O O O O O O O Si O O O O Si Si O Si Si Si Si O O O O O O O O O Si O O O Si Si O O O Si O Si Si Si Si O O Si O O O O O O O Si Si O O Si Si O Si O O Hf O O O Hf O O Hf O Hf Hf Hf O O O Hf Hf Hf O O O O O O O O O O O Hf O Hf Hf O O O Hf Hf O Hf O Hf O O O O O Hf Hf O O O O O Hf O O O O Hf Hf O Hf O O O O O O O Hf Hf O Ta Y O O O Y O O O Ta Y O O O O O O Y Y Y O", "tags": "1111100110011010000000000111011101111111110010011001101101101011000000012121111111212112121212121221222211211111112122222122211122122111222212221111111111111111111111", "positions_angstrom": [[1.427, 9.306, 11.147], [6.671, 1.926, 12.665], [8.252, 10.299, 12.718], [2.133, 7.908, 10.754], [4.12, 10.422, 10.379], [8.188, 0.898, 6.705], [1.486, 5.811, 5.056], [4.053, 10.244, 12.028], [1.345, 6.054, 12.423], [5.612, 6.841, 7.052], [10.018, 4.666, 8.315], [8.099, 3.4, 9.514], [3.032, 6.185, 14.629], [2.063, 1.444, 7.676], [8.734, 9.068, 10.282], [3.98, 1.221, 5.727], [5.26, 0.381, 6.298], [0.76, 6.857, 7.371], [5.217, 0.581, 7.898], [10.128, 4.132, 5.809], [8.543, 2.496, 7.032], [6.962, 6.324, 7.851], [1.515, 7.2, 5.965], [6.756, 0.891, 5.893], [4.861, 9.972, 9.007], [2.217, 6.31, 11.036], [9.434, 2.502, 10.011], [8.215, 1.437, 12.464], [9.312, 0.175, 5.731], [3.093, 2.343, 16.453], [8.16, 5.434, 11.183], [3.702, 5.7, 11.354], [3.102, 7.544, 6.179], [0.057, 9.076, 12.034], [5.883, 4.076, 11.0], [2.394, 9.99, 12.266], [6.263, 9.401, 9.591], [1.493, 6.149, 14.162], [1.338, 10.348, 9.938], [10.258, 1.681, 8.878], [6.493, 5.543, 9.148], [5.256, 2.275, 13.325], [1.259, 4.335, 5.769], [4.125, 8.691, 8.314], [1.575, 5.662, 9.691], [7.865, 5.227, 6.986], [2.407, 1.551, 6.046], [8.253, 7.702, 12.534], [7.666, 6.182, 12.605], [0.943, 5.465, 8.192], [9.067, 4.085, 7.064], [7.736, 9.163, 9.012], [4.198, 1.247, 12.657], [0.387, 9.993, 7.595], [8.882, 9.065, 11.891], [5.208, 2.215, 14.928], [1.448, 0.438, 5.35], [8.652, 1.398, 10.894], [6.008, 6.156, 12.619], [7.754, 7.709, 8.284], [10.488, 3.394, 10.776], [8.077, 10.421, 8.05], [7.202, 4.546, 10.185], [5.007, 4.989, 12.019], [0.643, 8.482, 5.412], [5.111, 9.277, 5.974], [0.287, 9.986, 5.972], [4.492, 8.036, 6.857], [2.027, 2.975, 5.312], [0.948, 0.635, 8.596], [1.867, 4.512, 7.272], [5.689, 6.032, 15.896], [7.963, 9.523, 22.038], [0.681, 4.791, 14.508], [4.082, 9.516, 23.524], [3.007, 2.524, 19.639], [9.875, 0.812, 19.541], [5.667, 4.017, 17.612], [5.76, 9.655, 15.821], [1.736, 6.056, 18.424], [8.332, 7.715, 17.787], [4.434, 7.833, 19.42], [0.128, 0.762, 23.135], [1.731, 9.439, 18.188], [6.848, 0.774, 21.755], [8.211, 6.049, 19.887], [8.274, 9.466, 19.898], [5.38, 0.769, 23.149], [6.648, 6.024, 17.68], [2.72, 6.007, 22.044], [5.785, 1.042, 17.675], [1.273, 9.509, 23.563], [5.476, 5.913, 19.366], [4.082, 6.011, 23.526], [3.012, 5.961, 19.963], [1.275, 6.006, 23.563], [8.119, 2.204, 15.875], [6.528, 6.023, 23.577], [1.277, 2.508, 23.562], [2.98, 9.489, 19.947], [4.132, 4.267, 21.561], [0.13, 7.76, 23.14], [4.128, 0.764, 21.563], [0.129, 4.259, 23.139], [1.648, 2.734, 17.881], [1.096, 0.844, 18.398], [4.085, 2.519, 23.518], [5.594, 2.525, 19.683], [7.072, 2.541, 18.187], [9.453, 7.767, 19.533], [0.442, 4.555, 17.683], [4.421, 0.736, 19.446], [5.712, 7.79, 17.83], [9.554, 4.404, 19.44], [9.375, 0.774, 21.551], [8.645, 0.798, 17.937], [9.38, 7.768, 21.556], [4.132, 7.759, 21.566], [9.332, 9.523, 23.509], [5.379, 4.269, 23.151], [7.966, 6.023, 22.044], [5.522, 9.594, 19.604], [6.85, 7.771, 21.758], [6.528, 2.52, 23.571], [6.525, 9.52, 23.568], [0.28, 6.05, 19.807], [4.386, 4.182, 19.413], [3.045, 4.565, 17.793], [1.602, 0.759, 21.747], [9.334, 6.017, 23.517], [8.229, 2.573, 19.857], [7.964, 2.524, 22.04], [2.718, 9.51, 22.046], [0.27, 9.381, 19.593], [4.385, 0.629, 16.084], [0.532, 9.678, 16.414], [9.377, 4.271, 21.555], [1.606, 7.758, 21.754], [6.85, 4.276, 21.76], [1.602, 4.259, 21.749], [0.216, 2.75, 19.544], [9.336, 2.519, 23.511], [5.381, 7.766, 23.153], [2.718, 2.511, 22.041], [8.213, 4.327, 17.79], [9.671, 7.937, 16.282], [9.417, 4.145, 15.871], [9.11, 2.542, 13.189], [0.673, 7.499, 14.684], [0.39, 7.563, 17.755], [6.965, 9.565, 17.82], [8.356, 5.239, 13.668], [2.939, 7.689, 17.988], [4.809, 9.063, 12.76], [9.462, 0.88, 15.967], [1.294, 9.665, 14.328], [0.177, 2.28, 16.444], [4.664, 3.858, 13.159], [-0.225, 0.614, 14.334], [8.587, 9.459, 15.869], [3.461, 0.027, 17.763], [3.266, 9.749, 15.087], [4.268, 4.255, 15.829], [4.812, 8.07, 14.813], [10.052, 4.32, 12.579], [8.99, 6.315, 15.847]]}, "run_times": ["melt and quench of 2 cells with the learned potential PET-MAD, 64 runs (166 atoms): 3,038 to 5,411 s each on 4 vCPUs (AMD EPYC).", "r²SCAN relaxation, 128 runs (166 atoms): 117 to 782 s each on 16 vCPUs (AMD EPYC, Intel Xeon).", "HSE06 single point, 4 runs (166 atoms): 373 to 841 s each on 16 vCPUs (AMD EPYC, Intel Xeon)."]}